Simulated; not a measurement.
{"property": "formation energy and charge levels of a defect in a 2D semiconductor or insulator", "host": "monolayer MoTe₂ (2H)", "formula": "MoTe2", "defect": "Sc on a site of Mo beside a vacancy on a site of Te", "symbol": "Sc_Mo–v_Te", "series": ["Atoms on a site of Mo, beside a vacancy on a site of Te, in monolayer MoTe₂, with what is put in changing", "Monolayers with Sc on the site of a cation beside a vacancy on the site of an anion, with the host changing"], "method": "Plane-wave PAW DFT in our DFT code, on a free-standing monolayer that repeats only in its plane, with no symmetry and no vibrations. r²SCAN+rVV10 made 121 rough relaxations in a cell of 36 sites at one k-point, from different sites, remade bonds, random moves and net spins, and from the lowest neutral shapes among 120 relaxations in a learned potential. The search had no starts from the learned potential PET-MAD. In 3,051 other cases its starts gave a neutral form over 0.1 eV (4% of a typical gap) below the other first starts' in 1.0%, and such a form of another defect in 2.4%. That test covered only neutral states. r²SCAN+rVV10 relaxed the lowest few at each charge in the main cell of 108 sites at Γ, and HSE06, which has no dispersion here, relaxed the lowest few of those, and each charge's shape at the next. r²SCAN+rVV10 also tried HSE06's lowest. rev-vdW-DF2 relaxed only r²SCAN+rVV10's lowest, or failing that HSE06's. Each of these three functionals has its own lattice, which is held. Forces were brought under 0.025 eV/Å. The charges from −2 to +2 were tried. The screened hybrid is a single point on HSE06's structure. It is r²SCAN with a share of exact exchange that follows the sheet's calculated screening, from 5% at short range to 100% at long range. Spin–orbit coupling is only in the values that name it, which are single points with any moment along the normal. Each listed charge's lowest state in the main cell was tested by our DFT code's search for lower electronic states. A charged cell is corrected to a lone defect by our own form of the dielectric-slab correction (after Komsa and others, Phys. Rev. X 4, 031044), with r²SCAN+rVV10's static polarisabilities and the far atoms' potentials.", "lab_check_and_known_error": "This kind missed its lab check for levels, sites and ionisation energies, and passed it for the type of doping. The levels were measured by tunnelling in Mo and W dichalcogenides on substrates, while these sheets are free, and are themselves uncertain by 0.1 to 0.35 eV. With spin–orbit shifts added, HSE06's one-electron levels missed 21 measured depths by 0.30 eV on average (14% of the gap, against a mark of 10%), mostly by being shallower, and ordered 87% of clearly different pairs rightly. Its charge transition levels missed 12 by 0.29 eV (15%), the screened hybrid's by 0.27 (14%), and both ordered only 55% rightly. HSE06 had the measured type of doping in 24 of 26 cases, and the site, shape or spin in 10 of 14, some of them measured on thicker crystals, and two hosts' ionisation energies missed by 3% on average. Before doubtful measurements were set aside those were 25 of 29, 10 of 15 and, for three hosts, 6%. No formation energy was checked against a measurement. In r²SCAN+rVV10, and mostly in Mo and W dichalcogenides, a cell about twice as large moved formation energies and levels by 0.02 eV on average (under 1% of the mean energy or gap), though a shallow carrier's can move by 0.2. In that functional VASP repeated 49 formation energies to 0.02 eV on average (0.7% of their mean size), and 99 levels to under 0.01 eV (0.3% of the gap). In 59 cases from across this kind, a search with three times the starts found an HSE06 state that was over 0.1 eV lower (4% of a typical gap) at 10 of 195 charges, by up to 0.85 eV, though at none in a Mo or W dichalcogenide.", "definitions": "A defect counts as named while its guests stay near their sites and no other atom leaves its own by most of a bond. Other defects of the same atoms, such as swaps, weren't searched in full. Charge transition levels are thermodynamic, between the lowest shapes and spins found at each charge, and include the weakly screened energy of charging a sheet in vacuum. Of the band gaps, only the screened hybrid's and G₀W₀'s have that energy too, so a level just beyond another method's edge (a negative depth) can be inside a free sheet's gap. The screened hybrid's depths can be a few tenths of an eV too large, as its gap is mostly wider than G₀W₀'s and lacks spin–orbit coupling. A substrate or a dielectric would narrow the gap, and make donors and acceptors shallower. A carrier spreads over the cell if its mean weight on the outer half of the atoms is over 60% of that on all. A charge that is only such a carrier isn't counted, and a method that doesn't hold a charge has no value for its levels. A defect that is positive at mid-gap acts as a donor, and one that is negative as an acceptor, while a neutral one may still be a deep trap. There two charges are given where a level lies within 0.1 eV, and a neutral defect's spread carrier counts as given up. The screening length is 2π times the in-plane polarisability. One-electron levels are Kohn–Sham eigenvalues above that method's valence band, aligned by the far atoms with no charge correction. They're among the ten bands on either side of the last filled one, less those that spread over the cell. Without spin or spin–orbit coupling each holds two electrons. HSE06's solid reservoirs have r²SCAN+rVV10's cells, which are scaled to its own minimum unless they hold layers, chains or molecules. In a limit that is rich in one of the host's elements, the monolayer sets the other's, and no further compound is considered. A method in which the monolayer is unstable against its elements has no such limits. Heights count from the bent sheet, and nearest atoms are in Å from the defect's middle, with z along the normal. Moments are Hirshfeld's. A small v is a vacancy.", "notes": ["Sc_Mo–v_Te(-1) has another spin within 0.05 eV in HSE06, so its spin is undecided.", "Sc_Mo–v_Te(-2) has another spin within 0.05 eV in HSE06, so its spin is undecided.", "Sc_Mo–v_Te(-2) has opposed moments in HSE06, which favours them, so it may be a broken-symmetry stand-in for the true spin state. Its largest moment is 1.4 μB there, and 1.0 in r²SCAN+rVV10.", "Sc_Mo–v_Te(-2) ended with other moments in rev-vdW-DF2 than it started with.", "In r²SCAN+rVV10 the level to the charge +2 lies well inside the valence band, and isn't listed.", "In HSE06 the charge -2 is stable over less than 0.15 eV, which is within the method's error."], "host_values": {"lattice_constants_Å": {"HSE06": [3.512], "r²SCAN+rVV10": [3.54], "rev-vdW-DF2": [3.538]}, "bonds_in_HSE06_Å": {"Mo–Te": [2.7]}, "band_gap_eV": {"HSE06": 1.57, "screened hybrid": 1.9, "r²SCAN+rVV10": 1.17, "rev-vdW-DF2": 1.11, "r²SCAN+rVV10 with spin–orbit coupling": 1.04, "G₀W₀ from r²SCAN, on HSE06's structure": 1.67}, "valence_band_from_the_vacuum_eV": {"HSE06": -5.22, "screened hybrid": -5.4, "r²SCAN+rVV10": -5.08, "rev-vdW-DF2": -5.08, "r²SCAN+rVV10 with spin–orbit coupling": -4.95}, "static_screening_length_in_r²SCAN+rVV10_Å": 67.6, "carriers_trapped_by_the_perfect_sheet": {"about": "In the same cells and methods, the sheet with no defect was searched for a pair of holes or of electrons that traps itself, from joined atoms and broken bonds, and in HSE06 for a single carrier, from a few distortions. A positive depth means that they are lower trapped than in the band, and a negative one that the state is metastable. No barrier to trapping was calculated, and none of this was checked against a measurement.", "states": [{"carriers": "an electron", "structure_in_HSE06": "No bond is made or broken. The largest moment is 0.78 μB, on Mo.", "transition": "(0/-1)", "below_the_conduction_band_eV": {"HSE06": -0.06, "screened hybrid": 0.02}}, {"carriers": "two electrons", "structure_in_HSE06": "No bond is made or broken. The largest moment is 0.80 μB, on Mo.", "transition": "(0/-2)", "below_the_conduction_band_eV": {"HSE06": -0.33, "screened hybrid": -0.24}}]}, "formation_energy_eV_per_formula_unit": {"HSE06": -1.0, "r²SCAN+rVV10": -0.66, "rev-vdW-DF2": -0.53}}, "formation_energy_when_neutral_eV": {"from hcp Sc, bcc Mo and solid Te (P3_121)": {"HSE06": 1.17, "r²SCAN+rVV10": 1.05, "rev-vdW-DF2": 1.19}, "on the two limits": "They are lower bounds, since a guest's own compounds with the host's elements may form first, which can raise them by several eV.", "Mo-rich, with Sc from hcp Sc": {"HSE06": 0.67, "r²SCAN+rVV10": 0.72, "rev-vdW-DF2": 0.93}, "Te-rich, with Sc from hcp Sc": {"HSE06": 0.17, "r²SCAN+rVV10": 0.39, "rev-vdW-DF2": 0.66}}, "energy_to_part_it_into_its_two_neutral_defects_eV": {"HSE06": 0.8, "r²SCAN+rVV10": 0.71, "rev-vdW-DF2": 0.73}, "charge_with_the_Fermi_level_at_mid_gap": {"HSE06": "0 or -1", "screened hybrid": "0", "r²SCAN+rVV10": "0", "rev-vdW-DF2": "0"}, "charges_stable_within_the_gap": {"HSE06": [1, 0, -1, -2], "screened hybrid": [1, 0, -1, -2]}, "charge_transition_levels": [{"transition": "(+1/0)", "from_the_vacuum_eV": {"HSE06": -5.02, "screened hybrid": -4.98, "r²SCAN+rVV10": -5.01, "rev-vdW-DF2": -4.99, "r²SCAN+rVV10 with spin–orbit coupling": -4.98}, "above_the_valence_band_eV": {"HSE06": 0.19, "screened hybrid": 0.42, "r²SCAN+rVV10": 0.07, "rev-vdW-DF2": 0.09, "r²SCAN+rVV10 with spin–orbit coupling": -0.03}, "below_the_conduction_band_eV": {"HSE06": 1.38, "screened hybrid": 1.48, "r²SCAN+rVV10": 1.1, "rev-vdW-DF2": 1.02, "r²SCAN+rVV10 with spin–orbit coupling": 1.07}}, {"transition": "(0/-1)", "from_the_vacuum_eV": {"HSE06": -4.37, "screened hybrid": -4.3, "r²SCAN+rVV10": -4.32, "rev-vdW-DF2": -4.24, "r²SCAN+rVV10 with spin–orbit coupling": -4.29}, "above_the_valence_band_eV": {"HSE06": 0.84, "screened hybrid": 1.1, "r²SCAN+rVV10": 0.76, "rev-vdW-DF2": 0.84, "r²SCAN+rVV10 with spin–orbit coupling": 0.65}, "below_the_conduction_band_eV": {"HSE06": 0.72, "screened hybrid": 0.8, "r²SCAN+rVV10": 0.42, "rev-vdW-DF2": 0.27, "r²SCAN+rVV10 with spin–orbit coupling": 0.39}}, {"transition": "(-1/-2)", "from_the_vacuum_eV": {"HSE06": -3.79, "screened hybrid": -3.98, "r²SCAN+rVV10": -3.78, "rev-vdW-DF2": -3.94, "r²SCAN+rVV10 with spin–orbit coupling": -3.76}, "above_the_valence_band_eV": {"HSE06": 1.43, "screened hybrid": 1.42, "r²SCAN+rVV10": 1.3, "rev-vdW-DF2": 1.14, "r²SCAN+rVV10 with spin–orbit coupling": 1.18}, "below_the_conduction_band_eV": {"HSE06": 0.14, "screened hybrid": 0.48, "r²SCAN+rVV10": -0.12, "rev-vdW-DF2": -0.03, "r²SCAN+rVV10 with spin–orbit coupling": -0.14}}], "agreement_of_the_methods": "HSE06, r²SCAN+rVV10 and rev-vdW-DF2 agree on the sign of the formation energy from the elements, and span 0.14 eV, or 12% of the largest. HSE06, screened hybrid, r²SCAN+rVV10 and rev-vdW-DF2 agree on its charge at mid-gap, though a level lies close to there. From the vacuum, the 4 functionals' (+1/0) levels span 0.04 eV, or 3% of HSE06's gap. From the vacuum, the 4 functionals' (0/-1) levels span 0.13 eV, or 8% of HSE06's gap. From the vacuum, the 4 functionals' (-1/-2) levels span 0.20 eV, or 13% of HSE06's gap.", "states": [{"charge": 1, "method": "HSE06", "net_spin_μB": 0, "structure": "One Te lies in the sheet's middle plane, with 2 Mo at 2.53 and 2.88 Å and 1 Sc at 2.87 Å. One Mo lies in the sheet's middle plane, in a hollow, with 2 Mo at 2.66 Å and 7 Te at 2.71 (×4), 2.88 and 2.90 (×2) Å. One Sc lies 0.35 Å sideways from a site of Mo, with 5 Te at 2.74 (×2), 2.78 (×2) and 2.87 Å and 4 Mo at 3.23, 3.28, 3.58 and 3.69 Å. A site of Te is empty. A site of Te is empty. A site of Mo is empty, and around it Te–Te is 3.57, 3.59 and 3.97 (×2) Å, against 3.51 and 3.57 Å in the perfect sheet. Of the host's atoms, these have drawn together: Mo–Mo from 3.51 to 3.10 Å.", "Bader_charges_e": ["Te -0.57", "Mo +0.65", "Sc +1.60"], "one_electron_levels_in_the_gap_eV": {"HSE06": ["0.70: empty, 64% on Mo, 32% on Te", "0.98: empty, 62% on Mo, 33% on Te, 5% on Sc", "1.29: empty, 58% on Mo, 38% on Te", "1.36: empty, 70% on Mo, 28% on Te", "1.44: empty, 64% on Mo, 36% on Te", "1.55: empty, 70% on Mo, 28% on Te"], "r²SCAN+rVV10 with spin–orbit coupling": ["0.29 (×2): empty", "0.54 (×2): empty", "0.74 (×2): empty", "0.89 (×4): empty"]}, "charge_correction_eV": 0.64, "nearest_atoms": ["Te 0.43 0.32 0.00", "Mo -2.15 1.60 0.00", "Sc 0.87 -2.52 0.00", "Mo 2.80 1.19 0.00", "Mo -2.47 4.24 0.00", "Mo -4.61 0.60 0.00", "Te -0.76 3.08 1.79", "Te -0.76 3.08 -1.80", "Te -2.77 -0.35 1.78", "Te -2.77 -0.35 -1.78", "Te 2.72 -3.20 1.90", "Te 2.72 -3.20 -1.90", "Te -1.04 -3.27 1.87", "Te -1.05 -3.27 -1.87", "Te -4.19 2.79 1.69", "Te -4.19 2.79 -1.69", "Mo 2.61 -5.24 0.00", "Mo -0.89 -5.28 0.00", "Te 4.34 -0.10 1.80", "Te 4.34 -0.10 -1.80", "Mo 4.42 -2.12 0.00", "Te 2.66 3.00 1.92", "Te 2.66 3.00 -1.92", "Mo -2.82 -2.39 0.00", "Mo 1.09 4.05 0.00", "Te 0.87 -6.24 -1.79", "Te 0.87 -6.24 1.79"], "next_states_found": [{"higher_by_eV": {"HSE06": 0.32}, "net_spin_μB": 4, "structure": "One Sc lies on a site of Mo, with 5 Te at 2.81 (×4) and 2.85 Å and 6 Mo at 3.60 (×4) and 3.75 (×2) Å. A site of Te is empty, and around it Mo–Mo is 3.54 Å, against 3.51 Å in the perfect sheet. The two sites are 2.71 Å apart."}, {"higher_by_eV": {"HSE06": 0.35}, "net_spin_μB": 2, "structure": "One Sc lies 0.11 Å sideways from a site of Mo, with 5 Te at 2.79 (×2), 2.81 (×2) and 2.85 Å and 6 Mo at 3.54, 3.58 (×2), 3.67 and 3.84 (×2) Å. A site of Te is empty, and around it Mo–Mo is 3.66 Å, against 3.51 Å in the perfect sheet. The two sites are 2.71 Å apart. Its moments are opposed (a broken-symmetry state), so this isn't a true gap between multiplets."}]}, {"charge": 0, "method": "HSE06", "net_spin_μB": 1, "structure": "One Te lies in the sheet's middle plane, with 2 Mo at 2.54 and 2.86 Å and 1 Sc at 2.83 Å. One Mo lies in the sheet's middle plane, in a hollow, with 2 Mo at 2.66 Å and 7 Te at 2.71 (×4), 2.86 and 2.90 (×2) Å. One Sc lies 0.33 Å sideways from a site of Mo, with 5 Te at 2.73 (×2), 2.79 (×2) and 2.83 Å and 4 Mo at 3.23, 3.32, 3.51 and 3.72 Å. A site of Te is empty. A site of Te is empty. A site of Mo is empty, and around it Te–Te is 3.58 (×2) and 3.97 (×2) Å, against 3.51 and 3.57 Å in the perfect sheet.", "largest_moments_μB": ["Mo 0.47", "Mo 0.31", "Mo 0.17", "Mo -0.11", "Mo -0.11", "Mo 0.11", "Mo 0.10"], "Bader_charges_e": ["Te -0.60", "Mo +0.66", "Sc +1.59"], "one_electron_levels_in_the_gap_eV": {"HSE06": ["0.20: up, filled, 65% on Mo, 32% on Te", "0.98: up, empty, 62% on Mo, 34% on Te, 5% on Sc", "1.34: up, empty, 67% on Mo, 31% on Te", "1.41: up, empty, 65% on Mo, 33% on Te", "1.48: up, empty, 56% on Mo, 42% on Te", "1.52: up, empty, 73% on Mo, 26% on Te", "0.94: down, empty, 66% on Mo, 28% on Te, 6% on Sc", "1.04: down, empty, 63% on Mo, 33% on Te", "1.41 (×2): down, empty, 70% on Mo, 29% on Te", "1.49: down, empty, 55% on Mo, 43% on Te"], "r²SCAN+rVV10 with spin–orbit coupling": ["0.14: filled", "0.48: empty", "0.58 (×2): empty", "0.82: empty", "0.87: empty", "0.92 (×3): empty", "0.97: empty"]}, "nearest_atoms": ["Te 0.39 0.28 0.00", "Mo -2.15 1.60 0.00", "Sc 0.90 -2.50 0.00", "Mo 2.76 1.16 0.00", "Mo -4.61 0.60 0.00", "Mo -2.48 4.24 0.00", "Te -0.77 3.08 1.79", "Te -0.77 3.08 -1.79", "Te -2.77 -0.35 1.79", "Te -2.77 -0.35 -1.78", "Te 2.71 -3.20 1.92", "Te 2.71 -3.20 -1.92", "Te -1.04 -3.26 -1.86", "Te -1.04 -3.26 1.86", "Te -4.19 2.79 1.69", "Te -4.20 2.79 -1.68", "Mo 2.63 -5.23 0.00", "Mo -0.90 -5.28 0.00", "Te 4.35 -0.08 1.78", "Te 4.35 -0.08 -1.79", "Mo 4.40 -2.12 0.00", "Te 2.68 3.01 1.89", "Te 2.68 3.01 -1.89", "Mo -2.81 -2.39 0.00", "Mo 1.07 4.05 0.00", "Te 0.88 -6.23 -1.78", "Te 0.88 -6.23 1.78"], "next_states_found": [{"higher_by_eV": {"HSE06": 0.07}, "net_spin_μB": 3, "structure": "One Te lies in the sheet's middle plane, with 2 Mo at 2.54 and 2.87 Å and 1 Sc at 2.82 Å. One Mo lies in the sheet's middle plane, in a hollow, with 2 Mo at 2.66 Å and 7 Te at 2.71 (×4), 2.87 and 2.90 (×2) Å. One Sc lies 0.34 Å sideways from a site of Mo, with 5 Te at 2.76 (×2), 2.78 (×2) and 2.82 Å and 4 Mo at 3.38, 3.41, 3.60 and 3.68 Å. A site of Te is empty. A site of Te is empty. A site of Mo is empty, and around it Te–Te is 3.58 (×2) and 3.96 (×2) Å, against 3.51 and 3.57 Å in the perfect sheet."}, {"higher_by_eV": {"HSE06": 0.09}, "net_spin_μB": 1, "structure": "One Te lies in the sheet's middle plane, with 2 Mo at 2.55 and 2.87 Å and 1 Sc at 2.79 Å. One Mo lies in the sheet's middle plane, in a hollow, with 2 Mo at 2.66 Å and 7 Te at 2.71 (×4), 2.87 and 2.91 (×2) Å. One Sc lies 0.34 Å sideways from a site of Mo, with 5 Te at 2.76 (×2) and 2.78 (×3) Å and 4 Mo at 3.37, 3.42, 3.56 and 3.68 Å. A site of Te is empty. A site of Te is empty. A site of Mo is empty, and around it Te–Te is 3.57, 3.61, 3.94 and 3.96 Å, against 3.51 and 3.57 Å in the perfect sheet. Its moments are opposed (a broken-symmetry state), so this isn't a true gap between multiplets."}]}, {"charge": -1, "method": "HSE06", "net_spin_μB": 2, "structure": "One Te lies 1.39 Å sideways from a site of Mo, with 2 Mo at 2.54 and 2.85 Å and 1 Sc at 2.82 Å. From it, that site's other neighbours are 4 Te at 3.52 (×2) and 3.64 (×2) Å. One Mo lies in the sheet's middle plane, in a hollow, with 2 Mo at 2.66 Å and 7 Te at 2.70 (×4), 2.85 and 2.90 (×2) Å. One Sc lies 0.37 Å sideways from a site of Mo, with 5 Te at 2.76 (×4) and 2.82 Å and 4 Mo at 3.29 (×2) and 3.64 (×2) Å. A site of Te is empty. A site of Te is empty.", "largest_moments_μB": ["Mo 0.87", "Mo 0.76", "Mo 0.36", "Mo 0.28", "Mo -0.26", "Mo -0.23", "Mo 0.19"], "Bader_charges_e": ["Te -0.59", "Mo +0.67", "Sc +1.60"], "one_electron_levels_in_the_gap_eV": {"HSE06": ["0.21: up, filled, 65% on Mo, 32% on Te", "0.31: up, filled, 55% on Mo, 39% on Te, 6% on Sc", "1.36 (×2): up, empty, 64% on Mo, 34% on Te", "1.45: up, empty, 67% on Mo, 31% on Te", "1.54: up, empty, 63% on Mo, 36% on Te", "0.00: down, filled, 64% on Mo, 35% on Te", "1.00: down, empty, 66% on Mo, 28% on Te, 6% on Sc", "1.37: down, empty, 71% on Mo, 28% on Te", "1.53: down, empty, 68% on Mo, 32% on Te"], "r²SCAN+rVV10 with spin–orbit coupling": ["0.17: filled", "0.30: filled", "0.53: empty", "0.85: empty", "0.91 (×2): empty", "0.94: empty", "0.98: empty", "1.03: empty"]}, "charge_correction_eV": 0.63, "nearest_atoms": ["Te 0.39 0.27 0.00", "Mo -2.13 1.61 0.00", "Sc 0.82 -2.52 0.00", "Mo 2.76 1.19 0.00", "Mo -2.46 4.25 0.00", "Mo -4.59 0.61 0.00", "Te -0.73 3.09 1.78", "Te -0.73 3.09 -1.78", "Te -2.73 -0.33 1.78", "Te -2.74 -0.33 -1.78", "Te -1.03 -3.28 -1.90", "Te -1.03 -3.27 1.90", "Te 2.74 -3.19 -1.88", "Te 2.74 -3.19 1.88", "Te -4.18 2.80 -1.69", "Te -4.18 2.80 1.68", "Mo -0.96 -5.28 0.00", "Mo 2.71 -5.21 0.00", "Te 4.36 -0.08 1.78", "Te 4.36 -0.08 -1.77", "Mo 4.43 -2.12 0.00", "Te 2.70 3.03 1.89", "Te 2.71 3.03 -1.89", "Mo -2.82 -2.38 0.00", "Mo 1.10 4.08 0.00", "Te 0.89 -6.20 -1.75", "Te 0.89 -6.20 1.75"], "next_states_found": [{"higher_by_eV": {"HSE06": 0.01}, "net_spin_μB": 0, "structure": "One Te lies 1.39 Å sideways from a site of Mo, with 2 Mo at 2.54 and 2.86 Å and 1 Sc at 2.83 Å. From it, that site's other neighbours are 4 Te at 3.51 (×2) and 3.65 (×2) Å. One Mo lies in the sheet's middle plane, in a hollow, with 2 Mo at 2.66 Å and 7 Te at 2.70 (×4), 2.86 and 2.90 (×2) Å. One Sc lies 0.36 Å sideways from a site of Mo, with 5 Te at 2.76 (×4) and 2.83 Å and 4 Mo at 3.29 (×2), 3.62 and 3.65 Å. A site of Te is empty. A site of Te is empty. Its moments are opposed (a broken-symmetry state), so this isn't a true gap between multiplets."}, {"higher_by_eV": {"HSE06": 0.06}, "net_spin_μB": 2, "structure": "One Sc lies 0.13 Å sideways from a site of Mo, with 5 Te at 2.77 (×2), 2.80 (×2) and 2.88 Å and 6 Mo at 3.45, 3.47, 3.57, 3.62, 3.81 and 3.87 Å. A site of Te is empty, and around it Mo–Mo is 3.64 Å, against 3.51 Å in the perfect sheet. The two sites are 2.71 Å apart. Its moments are opposed (a broken-symmetry state), so this isn't a true gap between multiplets."}]}, {"charge": -2, "method": "HSE06", "net_spin_μB": 1, "structure": "One Sc lies 0.08 Å sideways from a site of Mo, with 5 Te at 2.79 (×2) and 2.83 (×3) Å and 6 Mo at 3.49, 3.57, 3.61, 3.66 (×2) and 3.71 Å. A site of Te is empty, and around it Mo–Mo is 3.61 Å, against 3.51 Å in the perfect sheet. The two sites are 2.71 Å apart.", "largest_moments_μB": ["Mo 1.44", "Mo -1.33", "Mo 0.52", "Mo 0.42", "Mo -0.36", "Mo 0.27", "Mo 0.12"], "Bader_charges_e": ["Sc +1.59"], "one_electron_levels_in_the_gap_eV": {"HSE06": ["0.15 (×2): up, filled, 63% on Mo, 32% on Te", "0.39: up, filled, 57% on Mo, 34% on Te, 9% on Sc", "1.44: up, empty, 68% on Mo, 28% on Te", "0.04: down, filled, 64% on Mo, 34% on Te", "0.21: down, filled, 67% on Mo, 28% on Te, 5% on Sc", "0.29: down, filled, 57% on Mo, 34% on Te, 9% on Sc", "1.07: down, empty, 62% on Mo, 31% on Te, 7% on Sc"], "r²SCAN+rVV10 with spin–orbit coupling": ["0.01 (×2): filled", "0.13 (×2): filled", "0.23 (×2): filled", "0.59: empty", "1.00: empty"]}, "charge_correction_eV": 2.61, "nearest_atoms": ["Sc 0.04 -1.00 -0.07", "Te -1.85 -2.05 1.77", "Te 1.79 -2.05 1.82", "Te 1.80 -2.12 -1.91", "Te -1.87 -2.10 -1.85", "Te -0.03 1.13 -1.94", "Mo 1.78 2.16 -0.21", "Mo -1.83 2.21 -0.23", "Te -3.41 1.00 1.66", "Te 3.35 1.00 1.69", "Te -1.74 4.02 1.72", "Te 1.67 4.02 1.71", "Mo 3.53 -1.05 -0.06", "Mo 1.77 -4.12 -0.01", "Mo -3.62 -1.08 -0.05", "Mo -1.85 -4.12 -0.01"], "next_states_found": [{"higher_by_eV": {"HSE06": 0.04}, "net_spin_μB": 1, "structure": "One Te lies in the sheet's middle plane, with 2 Mo at 2.56 and 2.86 Å and 1 Sc at 2.79 Å. One Mo lies in the sheet's middle plane, in a hollow, with 2 Mo at 2.66 Å and 7 Te at 2.70 (×4), 2.86 and 2.90 (×2) Å. One Sc lies 0.35 Å sideways from a site of Mo, with 5 Te at 2.75 (×2) and 2.78 (×3) Å and 4 Mo at 3.28, 3.35, 3.53 and 3.72 Å. A site of Te is empty. A site of Te is empty. A site of Mo is empty, and around it Te–Te is 3.55 (×2) and 3.96 (×2) Å, against 3.51 and 3.57 Å in the perfect sheet. Its moments are opposed (a broken-symmetry state), so this isn't a true gap between multiplets."}, {"higher_by_eV": {"HSE06": 0.05}, "net_spin_μB": 3, "structure": "One Sc lies 0.09 Å sideways from a site of Mo, with 5 Te at 2.77 (×2), 2.81 (×2) and 2.83 Å and 6 Mo at 3.50 (×2), 3.58, 3.66, 3.74 and 3.84 Å. A site of Te is empty, and around it Mo–Mo is 3.82 Å, against 3.51 Å in the perfect sheet. The two sites are 2.71 Å apart. Its moments are opposed (a broken-symmetry state), so this isn't a true gap between multiplets."}]}], "lowest_neutral_shapes_of_the_search": [{"method": "r²SCAN+rVV10, roughly, in the small cell", "above_the_lowest_eV": 0.0, "net_spin_μB": 1, "structure": "One Te lies in the sheet's middle plane, with 2 Mo at 2.55 and 2.92 Å and 1 Sc at 2.79 Å. One Mo lies in the sheet's middle plane, in a hollow, with 2 Mo at 2.65 and 2.67 Å and 7 Te at 2.71 (×2), 2.73 (×2) and 2.93 (×3) Å. One Sc lies 0.34 Å sideways from a site of Mo, with 5 Te at 2.75 (×2) and 2.80 (×3) Å and 4 Mo at 3.27, 3.37, 3.51 and 3.77 Å. A site of Te is empty. A site of Te is empty. A site of Mo is empty, and around it Te–Te is 3.62, 3.69 and 3.92 (×2) Å, against 3.54 and 3.59 Å in the perfect sheet. Of the host's atoms, these have drawn together: Mo–Mo from 3.54 to 3.15 Å."}, {"method": "r²SCAN+rVV10, roughly, in the small cell", "above_the_lowest_eV": 0.31, "net_spin_μB": 1, "structure": "One Sc lies 0.10 Å along the normal and 0.14 Å sideways from a site of Mo, with 5 Te at 2.83 (×3) and 2.85 (×2) Å and 6 Mo at 3.59, 3.62 (×3) and 3.75 (×2) Å. A site of Te is empty, and around it Mo–Mo is 3.56 Å, against 3.54 Å in the perfect sheet. The two sites are 2.71 Å apart."}, {"method": "r²SCAN+rVV10, roughly, in the small cell", "above_the_lowest_eV": 0.35, "net_spin_μB": 1, "structure": "One Sc lies 0.07 Å along the normal and 0.34 Å sideways from a site of Mo, with 5 Te at 2.75 (×2), 2.80 (×2) and 2.84 Å and 4 Mo at 3.24, 3.37, 3.50 and 3.70 Å. A site of Te is empty, and around it Mo–Mo is 3.71 Å, against 3.54 Å in the perfect sheet. The two sites are 2.72 Å apart."}, {"method": "r²SCAN+rVV10, roughly, in the small cell", "above_the_lowest_eV": 0.52, "net_spin_μB": 1, "structure": "One Te lies 1.80 Å inwards and 0.08 Å sideways from a site of Te, with 2 Mo at 2.55 and 2.60 Å and 1 Sc at 2.80 Å. One Sc lies 0.77 Å sideways from a site of Mo, with 7 Te at 2.76 (×4), 2.80 and 3.58 (×2) Å and 4 Mo at 3.08 (×2), 3.63 and 3.68 Å. A site of Te is empty, and around it Mo–Mo is 4.40 Å, against 3.54 Å in the perfect sheet. Of the host's atoms, these have drawn together: Mo–Mo from 3.54 to 3.07 Å, Mo–Mo from 3.54 to 3.11 Å and Mo–Mo from 3.54 to 3.18 Å."}], "run_times": ["r²SCAN+rVV10 single point in our DFT code (36 atoms): 14 s on 4 vCPUs (AMD EPYC).", "r²SCAN+rVV10 rough relaxations of the search, up to eight in turn, in our DFT code, 28 runs (35 atoms): 60 to 1,787 s each on 4 vCPUs (AMD EPYC 9755).", "relaxations with a learned potential, and not DFT (35 atoms): 2 s on one shared H100.", "r²SCAN+rVV10 single point in our DFT code, 6 runs (107 to 108 atoms): 43 to 259 s each on 16 vCPUs (AMD EPYC, AMD EPYC 9755).", "r²SCAN+rVV10 relaxation in our DFT code, 25 runs (107 atoms): 128 to 656 s each on 16 vCPUs (AMD EPYC 9755, Intel Xeon 6975P-C).", "HSE06 single point in our DFT code (108 atoms): 14 s on one H100.", "HSE06 relaxation in our DFT code, 21 runs (107 atoms): 15 to 52 s each on one H100.", "HSE06 search for a lower electronic state in our DFT code, 7 runs (107 atoms): 60 to 207 s each on one H100.", "r²SCAN+rVV10 search for a lower electronic state in our DFT code, 7 runs (107 atoms): 707 to 1,338 s each on 16 vCPUs (AMD EPYC 9755, Intel Xeon 6975P-C).", "screened hybrid single point in our DFT code (108 atoms): 31 s on one H200.", "screened hybrid single point with a search for a lower electronic state in our DFT code, 4 runs (107 atoms): 54 to 197 s each on one H100.", "rev-vdW-DF2 single point in our DFT code (108 atoms): 26 s on 16 vCPUs (AMD EPYC).", "rev-vdW-DF2 relaxation with a search for a lower electronic state in our DFT code, 4 runs (107 atoms): 151 to 595 s each on 16 vCPUs (AMD EPYC 9755).", "r²SCAN+rVV10 spin–orbit single point in our DFT code (108 atoms): 15 s on one H200.", "r²SCAN+rVV10 spin–orbit single point with a search for a lower electronic state in our DFT code, 4 runs (107 atoms): 24 to 82 s each on one H100."]}